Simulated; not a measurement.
{"formula": "Zr2Ir2BiAs", "space_group": "Pm", "property": "refractive index and optical absorption", "method": {"name": "r²SCAN with spin–orbit coupling, by independent particles, with the shift that would give HSE06's gap without the coupling, and without excitons, local fields or phonons", "program": "dft", "known_error": "In our tests it missed 15 measured gaps of compounds of Tl, Pb or Bi by 0.4 eV on average, mostly too low, and eight refractive indices were 4% too high."}, "notes": ["Each transition is smeared by 0.1 eV, which limits how well an onset is placed.", "The onsets share the error of HSE06's gap. In our tests on nine compounds of Pd, Pt or Ir without moments, none an oxide, fluoride or chloride, HSE06 missed the measured gap by 0.3 eV on average, either way.", "The remaining notes are on the crystal's structure and ground state.", "The ground state's band edges weren't searched for again with spin–orbit coupling, so its gap with that may be too wide. The ground state's two gaps alone don't show whether spin–orbit coupling has inverted the bands.", "Without spin–orbit coupling, the gap in r²SCAN of a compound of Pb, Bi or Po can be far wider than the real one, as it is in PbTe and Bi₂Te₃.", "With spin–orbit coupling a gap in r²SCAN is usually too narrow, unless the bands are inverted, so it needn't be nearer the real one than the gap without."], "caution": "Some of these results are doubtful; see the notes after them.", "values": {"refractive_index_at_long_wavelengths": 4.12, "electronic_permittivity": 17.0, "refractive_index_at_589_nm": 4.67, "refractive_index_at_589_nm_by_polarisation": {"nearly perpendicular to the bc plane": 4.64, "along b": 4.68, "at 5° from c": 4.69}, "birefringence_at_long_wavelengths": 0.031, "birefringence_at_589_nm": 0.042, "abbe_number": null, "onset_of_direct_absorption_at_1_per_μm_eV": 0.67, "onset_above_band_gap_eV": 0.0, "onset_of_direct_absorption_at_10_per_μm_eV": 2.05, "direct_absorption_at_589_nm_per_μm": 11, "efficiency_of_an_ideal_solar_cell_0.5_μm_thick_by_direct_absorption_percent": 21.0}, "structure": {"cell": {"a": 10.89, "b": 4.443, "c": 10.911, "beta": 109.5}, "sites": [["Zr", "1a", 0, 0, 0], ["Zr", "1a", 0.2417, 0, 0.7544], ["Zr", "1a", 0.4909, 0, 0.5081], ["Zr", "1a", 0.7497, 0, 0.27], ["Zr", "1b", 0.1206, 0.5, 0.3921], ["Zr", "1b", 0.3748, 0.5, 0.1343], ["Zr", "1b", 0.6141, 0.5, 0.8768], ["Zr", "1b", 0.874, 0.5, 0.6327], ["Ir", "1a", 0.0007, 0, 0.7543], ["Ir", "1a", 0.2411, 0, 0.5134], ["Ir", "1a", 0.5049, 0, 0.2678], ["Ir", "1a", 0.745, 0, 0.0067], ["Ir", "1b", 0.1237, 0.5, 0.1218], ["Ir", "1b", 0.3623, 0.5, 0.875], ["Ir", "1b", 0.6102, 0.5, 0.6245], ["Ir", "1b", 0.8739, 0.5, 0.3943], ["Bi", "1a", 0.2449, 0, 0.2586], ["Bi", "1a", 0.4953, 0, 0.009], ["Bi", "1a", 0.7444, 0, 0.7546], ["Bi", "1b", 0.8728, 0.5, 0.1345], ["As", "1a", 0.9963, 0, 0.5113], ["As", "1b", 0.1228, 0.5, 0.8803], ["As", "1b", 0.3676, 0.5, 0.6331], ["As", "1b", 0.6207, 0.5, 0.3873]], "relaxed_in": "r²SCAN", "starting_structure": "a calculated one from the Open Quantum Materials Database"}, "ground_state": {"method": "r²SCAN", "program": "dft", "energy_above_hull_meV_per_atom": 30, "magnetic_order": "none"}, "notes_on_the_results": {"notes": ["Every transition is moved up by 0.36 eV, which without the coupling would make the least direct gap 0.84 eV, as in HSE06. The coupling narrows r²SCAN's least direct gap by 0.17 eV, to 0.31 eV, which the shift makes 0.67 eV. It narrows r²SCAN's band gap by 0.17 eV, and the same change turns the 0.84 eV in HSE06 into 0.67 eV.", "Up to 8 eV, the mean ε₂, smoothed by 0.1 eV, has peaks of 24 at 3.7 eV, 17 at 5.3 eV and 14 at 6.3 eV.", "Light of 589 nm lies above the direct gap, so the index there is the real part of a complex one, which we haven't tested and which can change fast with the wavelength. The mean index rises by 0.6642 from 656 to 486 nm, for an Abbe number of 5.5, which doesn't count, since the crystal absorbs at or near those wavelengths.", "Sunlight (AM1.5G) offers 61.1 mA/cm² above the band gap of 0.67 eV, of which a film 500 nm thick on a mirror, with no reflection at its front, absorbs 57.3. With only the radiative loss of a perfect absorber with that gap, a film's efficiency would be 21.0%. That is as uncertain as the absorption near the edge.", "Without the coupling, by the same functional and shift, absorption would reach 1 per μm at 0.84 eV, which is at its band gap of 0.84 eV; at 589 nm the absorption would be 10 per μm and the index 4.72; a film's efficiency would be 24.6%.", "The shift exceeds the unshifted direct gap with the coupling, so the strength of the absorption near the edge is uncertain. The coupling could be strong enough here to have inverted the bands, which this crystal's symmetry wouldn't show. If it has, this isn't an ordinary insulator's spectrum."]}, "run_times": {"this_property": ["r²SCAN single point (24 atoms, 24 k-points): 46 s on 4 vCPUs (Intel Xeon).", "HSE06 single point with band energies (24 atoms, 48 k-points, bands at 4 k-points): 67 s on 32 vCPUs (Intel Xeon).", "r²SCAN+SOC single point with band energies (24 atoms, 36 k-points, with a search for the band edges over many further k-points): 67 s on 16 vCPUs (Intel Xeon).", "r²SCAN+SOC ground state and band symmetries (24 atoms, 96 k-points): 9.9 min on 16 vCPUs (AMD EPYC).", "r²SCAN+SOC single point with independent-particle optics (24 atoms, 48 k-points, 384-point k-mesh for the optics, 702 bands): 34 min on 16 vCPUs (Intel Xeon).", "r²SCAN single point with independent-particle optics, 2 runs (24 atoms, 351 bands): 2.3 min (72 k-points, 36-point k-mesh for the optics, k·p interpolation between the k-points) and 8.3 min (48 k-points, 384-point k-mesh for the optics) on 16 vCPUs (Intel Xeon).", "Together these used 15 vCPU-hours."]}}